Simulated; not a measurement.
{"material": "amorphous SiO₂/largely crystalline HfO₂ with an oxide layer of 75% P and 25% Li", "family": "dipole layers between amorphous silica and largely crystalline hafnia", "design": {"dopant": "Li", "codopant": "P", "share": 75}, "added_cations_1e14_per_cm2": {"Li": 1.81, "P": 5.44}, "method": "Learned potentials made this structure. NEP89 quenched the two films, and PET-MAD relaxed them, and then, with every mass set to 25 u, melted the middle of the stack at 5000 K, held it at 3200 K for 4.5 ps, cooled it to 1400 K in 9 ps and then to 100 K, and relaxed it. r²SCAN at 500 eV (PAW, Γ point, dipole correction) then relaxed it for up to 12 steps, towards 0.12 eV/Å. Atoms tagged 0 stayed where the potentials put them, and those tagged 2 moved as one body. The undoped stacks' and crystalline oxides' values were calculated beforehand in the DFT code, with the same PAW files. A threshold shift is the vacuum step of a blank, which is the same stack with a layer of HfO₂, less this stack's. In trials with P alone, no chain of bonds joined the silica to the hafnia in 3 of 16 cells. The shift of such a cell is that of two separate faces with the oxide between them, and not of a bonded gate stack.", "check_against_measurements": "This method missed its check: for six elements, differences between mean shifts were 0.32 V off, where 0.25 was allowed and predicting no change gives 0.44. That supports a large change's direction, and not its size. The other quantities are unchecked. No measured shift was compared for Li. No measured shift was compared for P.", "limits": "There is no silicon channel, gate metal or fixed charge, and the layer was put at the interface by hand. The potentials have no explicit long-range electrostatics. PET-MAD's energies favour large dipoles more than r²SCAN's do, so it probably exaggerates differences between layers. The slab's free faces can set its gap. The melt's height is fixed by an assumed volume for each oxide, which the added thickness mostly repeats.", "note": "This is one small glass. Its step scatters from glass to glass by 0.6 to 1.2 V, depending on the layer, so only the mean of many is a prediction. A state's shares are as the DFT code divides it among the atoms, and another division would give other shares.", "zero_of_the_shifts": "The blank only adds HfO₂ to HfO₂, which should shift nothing, yet its vacuum step lies 0.26 ± 0.05 V from that of the stack with no layer, for an unknown cause. So the zero of these shifts is unsure by about that much, and those from the blank were mostly more negative than the measured ones.", "threshold_shift_of_all_cells_V": {"mean": -0.681, "standard_error": 0.123, "cells": 127, "mean_from_the_stack_with_no_layer": -0.417}, "r2SCAN": {"vacuum_step_hafnia_less_silica_eV": -0.025, "slab_gap_eV": 3.988, "highest_filled_state_shares": {"O": 0.95, "Si": 0.0, "Hf": 0.05, "P": 0.0, "Li": 0.0}, "lowest_empty_state_shares": {"O": 0.4, "Si": 0.0, "Hf": 0.6, "P": 0.01, "Li": 0.0}, "threshold_shift_V": -0.523, "largest_force_left_eV_per_angstrom": 0.098, "dopants": {"Li": {"effective_coordination_number": 3.21, "oxygen_bond_angstrom": 2.032, "share_of_its_oxygens_on_Si": 0.12, "share_of_its_oxygens_on_Hf": 0.88}, "P": {"effective_coordination_number": 3.93, "oxygen_bond_angstrom": 1.533, "share_of_its_oxygens_on_Si": 0.09, "share_of_its_oxygens_on_Hf": 0.82}}, "Si_O_Si_bridges": 45, "oxygens_on_one_Si": 6, "O_O_bonds": 0}, "structure_from_the_learned_potentials": {"cell_angstrom": [10.5, 10.5, 30.0], "elements": "O O Si Si O O O O O Si O O O Si Si Si O O Si O Si O O Si O Si O Si O O O O O O O Si Si O Si O Si Si Si O O O Si Si O Si O O O O Si O O Si O O O O O O Si O O O O O Si O Hf O O O O Hf Hf Hf O O O O O Hf O Hf O Hf O O O O Hf Hf O O Hf O O O Hf Hf Hf O O O O Hf O O Hf O O Hf Hf O O O O O O O O Hf O Hf O O O O Hf O O O Hf Hf O Hf O O Hf O O O P P O O P O O O P O P O O P O O O O Li O Li O", "tags": "010111000101001111101011001110110110000000100001010000011011101101010011221212221111212121112222121211121222112221121122122111121112122122211212111111111111111111111111", "positions_angstrom": [[4.548, 9.423, 6.463], [9.856, 3.483, 9.523], [1.286, 8.733, 9.072], [0.466, 2.394, 10.004], [3.151, 2.427, 12.859], [3.412, 1.032, 10.861], [8.358, 1.677, 8.633], [8.595, 7.397, 7.926], [8.01, 4.345, 7.738], [4.479, 6.929, 10.351], [7.079, 8.586, 5.973], [10.464, 1.221, 10.99], [4.397, 6.359, 8.85], [4.321, 5.8, 7.353], [5.655, 9.06, 12.055], [3.35, 0.765, 12.572], [8.876, 8.633, 10.197], [9.164, 4.859, 12.766], [9.585, 6.106, 11.9], [0.946, 1.65, 8.615], [9.38, 7.336, 9.338], [2.76, 8.645, 8.384], [5.909, 1.291, 9.864], [1.964, 3.442, 12.515], [8.089, 6.135, 5.747], [7.242, 4.876, 6.394], [7.212, 9.532, 12.025], [4.386, 1.899, 9.946], [4.677, 10.249, 12.458], [6.336, 0.711, 5.491], [5.272, 8.311, 10.639], [2.959, 7.067, 10.937], [6.229, 2.314, 7.53], [5.595, 7.936, 13.25], [0.952, 3.824, 13.677], [0.662, 1.818, 7.004], [0.393, 9.435, 6.397], [3.767, 2.085, 8.465], [6.037, 2.273, 5.933], [2.039, 2.406, 6.428], [8.977, 3.139, 8.202], [6.831, 1.205, 8.531], [0.639, 10.395, 11.624], [0.237, 0.528, 6.098], [6.647, 10.227, 7.91], [4.456, 2.57, 5.792], [3.451, 2.866, 7.048], [8.652, 8.854, 11.787], [1.895, 8.942, 5.955], [2.303, 6.448, 12.273], [9.952, 2.892, 6.919], [6.951, 3.549, 5.421], [3.434, 4.455, 7.33], [9.718, 8.455, 5.804], [8.378, 7.651, 6.339], [3.011, 4.826, 12.289], [1.445, 3.272, 10.98], [3.227, 8.516, 6.81], [9.894, 9.686, 12.384], [0.711, 6.358, 12.097], [8.004, 7.756, 17.485], [3.613, 6.975, 6.483], [4.567, 3.394, 10.594], [5.201, 5.806, 11.307], [6.135, 9.835, 6.413], [9.111, 6.074, 10.343], [0.512, 7.299, 9.248], [8.738, 7.391, 12.559], [0.296, 9.447, 8.01], [5.799, 5.492, 6.787], [4.649, 4.39, 11.815], [1.294, 9.474, 10.475], [1.438, 0.141, 23.049], [5.273, 8.895, 22.57], [9.048, 5.854, 19.257], [0.069, 0.145, 24.522], [9.577, 3.347, 20.111], [9.275, 1.891, 24.149], [1.437, 7.141, 23.048], [9.275, 8.889, 24.152], [1.82, 0.006, 15.982], [6.853, 0.815, 20.791], [4.323, 3.578, 20.4], [5.609, 3.839, 13.012], [5.318, 7.144, 24.528], [10.496, 5.266, 20.427], [8.13, 0.141, 24.578], [2.791, 4.338, 19.073], [2.55, 1.891, 22.765], [7.895, 2.325, 19.658], [10.139, 8.304, 19.149], [0.467, 8.487, 16.668], [0.07, 7.144, 24.522], [8.129, 3.642, 24.576], [4.022, 8.89, 24.153], [6.686, 7.141, 23.054], [7.38, 4.733, 14.618], [0.022, 5.397, 22.565], [0.478, 1.851, 19.887], [7.798, 1.891, 22.766], [3.568, 0.665, 14.356], [6.415, 9.189, 19.695], [9.687, 4.323, 14.626], [1.437, 3.641, 23.048], [4.789, 7.802, 19.725], [8.129, 7.14, 24.579], [5.318, 0.143, 24.527], [7.798, 5.392, 22.765], [9.974, 0.3, 16.659], [3.538, 1.842, 20.865], [7.8, 8.89, 22.766], [5.318, 3.643, 24.528], [4.022, 5.391, 24.154], [5.378, 7.927, 17.782], [9.322, 0.78, 19.729], [4.023, 1.89, 24.155], [4.52, 7.365, 14.737], [1.103, 6.99, 20.99], [0.023, 8.896, 22.566], [5.272, 5.396, 22.571], [1.48, 3.712, 20.859], [0.069, 3.642, 24.52], [2.877, 3.642, 24.576], [2.976, 8.476, 19.7], [9.838, 5.714, 15.948], [5.216, 2.479, 17.241], [7.01, 3.66, 20.965], [6.687, 0.14, 23.055], [4.505, 0.226, 20.18], [6.254, 6.782, 20.711], [6.415, 3.37, 18.556], [2.878, 0.141, 24.577], [9.874, 6.83, 17.767], [0.022, 1.896, 22.563], [2.551, 8.892, 22.762], [1.592, 0.365, 20.956], [9.274, 5.391, 24.15], [6.686, 3.642, 23.054], [5.271, 1.896, 22.57], [5.924, 4.944, 19.881], [3.797, 3.749, 17.473], [2.877, 7.141, 24.575], [1.165, 8.877, 20.245], [2.55, 5.392, 22.764], [2.51, 2.191, 19.236], [0.355, 2.359, 17.81], [0.763, 9.917, 17.022], [5.942, 4.258, 14.511], [1.826, 0.143, 12.67], [4.109, 0.759, 16.76], [5.974, 0.129, 19.731], [1.101, 5.452, 18.682], [2.86, 7.057, 13.631], [8.368, 2.087, 17.543], [6.607, 7.137, 17.259], [4.094, 5.893, 19.402], [9.722, 1.884, 16.926], [6.397, 7.21, 15.717], [1.22, 10.244, 18.418], [3.387, 10.492, 15.679], [5.753, 3.011, 15.374], [3.796, 9.012, 15.641], [6.199, 0.88, 18.429], [6.526, 5.758, 17.887], [7.609, 6.787, 14.243], [4.879, 5.323, 14.803], [8.596, 9.386, 19.406], [9.725, 2.516, 15.532]]}, "structure_after_r2SCAN": {"cell_angstrom": [10.5, 10.5, 30.0], "elements": "O O Si Si O O O O O Si O O O Si Si Si O O Si O Si O O Si O Si O Si O O O O O O O Si Si O Si O Si Si Si O O O Si Si O Si O O O O Si O O Si O O O O O O Si O O O O O Si O Hf O O O O Hf Hf Hf O O O O O Hf O Hf O Hf O O O O Hf Hf O O Hf O O O Hf Hf Hf O O O O Hf O O Hf O O Hf Hf O O O O O O O O Hf O Hf O O O O Hf O O O Hf Hf O Hf O O Hf O O O P P O O P O O O P O P O O P O O O O Li O Li O", "tags": "010111000101001111101011001110110110000000100001010000011011101101010011221212221111212121112222121211121222112221121122122111121112122122211212111111111111111111111111", "positions_angstrom": [[4.548, 9.423, 6.463], [9.856, 3.464, 9.526], [1.286, 8.733, 9.072], [0.448, 2.354, 10.006], [3.212, 2.345, 12.844], [3.398, 0.979, 10.822], [8.358, 1.677, 8.633], [8.595, 7.397, 7.926], [8.01, 4.345, 7.738], [4.49, 6.909, 10.366], [7.079, 8.586, 5.973], [10.409, 1.184, 10.977], [4.397, 6.359, 8.85], [4.321, 5.8, 7.353], [5.631, 9.001, 12.091], [3.356, 0.695, 12.542], [8.857, 8.58, 10.225], [9.13, 4.71, 12.599], [9.624, 5.993, 11.821], [0.946, 1.65, 8.615], [9.38, 7.318, 9.336], [2.76, 8.645, 8.384], [5.912, 1.272, 9.858], [2.017, 3.336, 12.468], [8.089, 6.135, 5.747], [7.242, 4.876, 6.394], [7.214, 9.386, 12.119], [4.38, 1.856, 9.932], [4.738, 10.282, 12.399], [6.336, 0.711, 5.491], [5.288, 8.287, 10.636], [2.988, 7.037, 10.999], [6.229, 2.314, 7.53], [5.39, 7.906, 13.256], [0.949, 3.666, 13.588], [0.662, 1.818, 7.004], [0.393, 9.435, 6.397], [3.767, 2.085, 8.465], [6.037, 2.273, 5.933], [2.039, 2.406, 6.428], [8.977, 3.139, 8.202], [6.831, 1.205, 8.531], [0.598, 10.365, 11.621], [0.237, 0.528, 6.098], [6.647, 10.227, 7.91], [4.456, 2.57, 5.792], [3.451, 2.866, 7.048], [8.658, 8.751, 11.83], [1.895, 8.942, 5.955], [2.326, 6.326, 12.295], [9.952, 2.892, 6.919], [6.951, 3.549, 5.421], [3.434, 4.455, 7.33], [9.718, 8.455, 5.804], [8.378, 7.651, 6.339], [3.039, 4.719, 12.215], [1.488, 3.177, 10.94], [3.227, 8.516, 6.81], [9.88, 9.634, 12.397], [0.742, 6.205, 12.037], [7.872, 7.517, 17.284], [3.613, 6.975, 6.483], [4.539, 3.38, 10.481], [5.229, 5.76, 11.27], [6.135, 9.835, 6.413], [9.12, 6.015, 10.274], [0.512, 7.299, 9.248], [8.827, 7.269, 12.538], [0.296, 9.447, 8.01], [5.799, 5.492, 6.787], [4.666, 4.334, 11.724], [1.272, 9.464, 10.469], [1.161, -0.275, 22.689], [4.996, 8.479, 22.21], [8.859, 5.529, 18.952], [-0.207, -0.272, 24.162], [9.296, 2.94, 19.715], [8.998, 1.474, 23.789], [1.161, 6.725, 22.688], [8.998, 8.473, 23.792], [1.57, -0.24, 15.694], [6.618, 0.269, 20.451], [3.996, 3.21, 20.042], [5.659, 3.675, 12.816], [5.041, 6.728, 24.168], [10.256, 4.834, 20.101], [7.853, -0.276, 24.217], [2.514, 3.882, 18.634], [2.273, 1.475, 22.405], [7.615, 1.903, 19.28], [9.986, 7.947, 18.827], [0.287, 8.162, 16.338], [-0.206, 6.727, 24.162], [7.853, 3.225, 24.216], [3.746, 8.473, 23.793], [6.41, 6.725, 22.694], [7.398, 4.293, 14.498], [-0.254, 4.98, 22.204], [0.201, 1.427, 19.52], [7.521, 1.475, 22.406], [3.509, 0.507, 14.317], [6.049, 8.775, 19.104], [9.597, 3.998, 14.398], [1.161, 3.225, 22.688], [4.532, 7.308, 19.061], [7.852, 6.724, 24.218], [5.042, -0.274, 24.166], [7.522, 4.976, 22.405], [9.708, -0.069, 16.336], [3.25, 1.443, 20.513], [7.524, 8.474, 22.406], [5.042, 3.226, 24.168], [3.745, 4.974, 23.794], [5.167, 7.469, 17.023], [9.041, 0.382, 19.319], [3.746, 1.473, 23.795], [4.548, 7.125, 14.792], [0.892, 6.569, 20.619], [-0.253, 8.479, 22.205], [4.995, 4.979, 22.21], [1.204, 3.291, 20.49], [-0.207, 3.226, 24.16], [2.601, 3.226, 24.216], [2.789, 8.071, 19.266], [9.648, 5.481, 15.611], [4.984, 2.106, 16.898], [6.718, 3.204, 20.61], [6.41, -0.276, 22.694], [4.248, -0.107, 19.775], [5.843, 6.422, 20.3], [6.124, 3.063, 18.195], [2.601, -0.276, 24.216], [9.787, 6.454, 17.505], [-0.254, 1.48, 22.203], [2.274, 8.475, 22.402], [1.354, -0.038, 20.603], [8.997, 4.974, 23.79], [6.41, 3.225, 22.694], [4.995, 1.48, 22.21], [5.618, 4.52, 19.605], [3.492, 3.293, 17.035], [2.6, 6.724, 24.215], [1.0, 8.471, 19.919], [2.273, 4.975, 22.404], [2.238, 1.782, 18.875], [0.1, 2.001, 17.454], [0.525, 9.596, 16.702], [5.929, 3.956, 14.35], [1.807, 0.124, 12.628], [3.817, 0.374, 16.731], [5.706, -0.283, 19.35], [0.847, 5.078, 18.292], [2.844, 6.782, 13.713], [8.11, 1.759, 17.153], [6.602, 6.768, 16.874], [3.849, 5.427, 18.807], [9.473, 1.52, 16.564], [6.624, 6.784, 15.33], [0.962, 9.92, 18.107], [3.16, 10.216, 15.543], [5.638, 2.649, 15.09], [3.521, 8.749, 15.439], [6.03, 0.576, 18.128], [6.431, 5.488, 17.646], [8.061, 6.388, 14.254], [4.9, 5.033, 14.692], [8.345, 8.918, 18.844], [9.542, 2.127, 15.162]]}, "run_times": ["melt and quench of 2 cells with the learned potential PET-MAD, 64 runs (168 atoms): 2,181 to 4,657 s each on 4 vCPUs (AMD EPYC, Intel Xeon).", "r²SCAN relaxation, 128 runs (168 atoms): 106 to 568 s each on 16 vCPUs (AMD EPYC, Intel Xeon).", "HSE06 single point, 4 runs (168 atoms): 390 to 736 s each on 16 vCPUs (AMD EPYC, Intel Xeon)."]}